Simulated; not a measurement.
{"formula": "Y2Ru3Sn5", "space_group": "Ibam", "property": "relaxed structure and formation energy", "method": {"name": "r²SCAN", "program": "dft", "known_error": "On alloys and other crystals with few anions or none in our tests, it missed measured formation enthalpies by 0.05 eV per atom and volumes by 1.5% on average. Its competing phases and elements may have used any of our builds. Put on one zero, their energies agreed within 0.13 meV per atom in nine of ten, but about one magnetic run in fifty ended in another state."}, "notes": ["A learned potential took the relaxation's first steps, and DFT finished it. No distortion of lower symmetry was looked for, except any that an order of spins or orbitals brings, so the crystal may be unstable against one.", "The values with spin–orbit coupling rest on a further run, with no atom moved. All the others leave it out.", "The hull is built from a list of measured and predicted phases of these elements, in the same method. Most of those were relaxed by a learned potential and then loosely by DFT, which in a few left the potential's cell as it was.", "In our tests the cohesive energies of 22 transition metals missed by 0.4 eV per atom on average, and a compound carries its elements' errors in proportion.", "A label such as Ru1 counts that element's sites, in the structure's order.", "The formation energy is relative to hcp Y (ferromagnetic in r²SCAN, unlike the real metal; the moments lower that metal by about 40 meV per Y atom), hcp Ru and grey Sn.", "Our list of phases has no other structure of this formula, so none was compared.", "r²SCAN puts grey tin, the reference for Sn, about 0.1 eV per atom too far below white tin, the metal (against the real difference in Mehl et al., arXiv:2010.07168). So a metal's formation energy can be about 0.1 eV too high for each Sn atom, as our fit to measured intermetallics also finds, with a wide scatter. That changes its energy above the hull only where elemental Sn is a competing phase."], "caution": "Some of these results are doubtful; see the notes after them.", "structure": {"cell": {"a": 10.45, "b": 13.424, "c": 6.088}, "sites": [["Y", "8j", 0.2234, 0.3444, 0], ["Ru", "4a", 0, 0, 0.25], ["Ru", "8j", 0.0883, 0.6502, 0], ["Sn", "4b", 0.5, 0, 0.25], ["Sn", "8g", 0, 0.2042, 0.25], ["Sn", "8j", 0.1856, 0.0748, 0]], "relaxed_in": "r²SCAN", "before_relaxation": {"source": "a guess, made by putting other elements into another crystal's structure, and relaxing or resizing it with learned potentials", "space_group": "Ibam", "cell": {"a": 10.336, "b": 13.513, "c": 6.076}, "sites": [["Y", "8j", 0.2249, 0.3411, 0], ["Ru", "4a", 0, 0, 0.25], ["Ru", "8j", 0.0835, 0.6521, 0], ["Sn", "4b", 0.5, 0, 0.25], ["Sn", "8g", 0, 0.2018, 0.25], ["Sn", "8j", 0.1893, 0.0725, 0]]}}, "values": {"formation_energy_eV_per_atom": -0.443, "energy_above_hull_meV_per_atom": 39, "cohesive_energy_eV_per_atom": 4.79, "band_gap_eV": 0.0, "states_at_fermi_level_per_eV_per_atom": 0.22, "unenhanced_sommerfeld_coefficient_mJ_per_K2_per_mol_of_atoms": 0.53, "density_g_per_cm3": 8.36, "volume_Å3_per_atom": 21.35, "magnetic_order": "none", "formation_energy_with_spin_orbit_eV_per_atom": -0.443, "band_gap_with_spin_orbit_eV": 0.0, "states_at_fermi_level_with_spin_orbit_per_eV_per_atom": 0.22, "dimensions_of_bonding": 3, "is_polar": false, "nearest_neighbours_Å": {"Ru–Sn": 2.57, "Y–Sn": 3.24}, "neighbours": {"Y": "10 Sn at 3.24 to 3.64 Å and 4 Ru (1 at 3.26, 1 at 3.27 and 2 at 3.36 Å)", "Ru1": "6 Sn (4 at 2.66 and 2 at 2.74 Å) and 2 Ru at 3.04 Å", "Ru2": "5 Sn (1 at 2.57, 2 at 2.64 and 2 at 2.69 Å) and 4 Y (1 at 3.26, 1 at 3.27 and 2 at 3.36 Å)", "Sn1": "4 Ru at 2.69 Å, 2 Sn at 3.04 Å and 4 Y at 3.48 Å", "Sn2": "3 Ru (2 at 2.64 and 1 at 2.74 Å), 4 Sn (2 at 3.02 and 2 at 3.04 Å) and 4 Y (2 at 3.33 and 2 at 3.36 Å)", "Sn3": "3 Ru (1 at 2.57 and 2 at 2.66 Å), 2 Sn at 3.02 Å and 4 Y (1 at 3.24, 2 at 3.37 and 1 at 3.64 Å)"}, "lowest_mixture_of_other_formulas": [{"formula": "YRuSn2", "space_group": "Cmcm", "share_of_atoms": 0.7, "formation_energy_eV_per_atom": -0.559, "structure_is_from": "OQMD"}, {"formula": "YRu4Sn6", "space_group": "I-42m", "share_of_atoms": 0.275, "formation_energy_eV_per_atom": -0.329, "structure_is_from": "the Materials Project"}, {"formula": "Ru", "share_of_atoms": 0.025}], "energy_above_that_mixture_meV_per_atom": 39}, "notes_on_the_results": {"notes": ["The states at the Fermi level are averaged over about 0.1 eV. Its bands overlap so little that this average may be what gives it most of them, so they and the Sommerfeld coefficient are only rough.", "The relaxed crystal is itself among the listed phases, one built by analogy with a form of Y₂Ru₃Ge₅.", "No lower state came from starting with parallel spins.", "It has no gap, as the valence and conduction bands overlap, by at least 0.19 eV.", "With spin–orbit coupling it has no gap, as the valence and conduction bands overlap by at least 0.14 eV. Without it there is none, as they overlap by at least 0.19 eV. The two overlaps come from different k-points, so a change in them needn't all be the coupling's."]}, "run_times": {"relaxation_and_ground_state": ["The learned potential PET-MAD, first guess at the structure, which DFT may not use (20 atoms): 16 s on 4 vCPUs (AMD EPYC).", "r²SCAN single point, 2 runs (20 atoms): 24 s (80 k-points, light settings) and 43 s (24 k-points, spin-polarised) on 4 vCPUs (Intel Xeon).", "r²SCAN single point, 3 runs (20 atoms): from 7 s (80 k-points, spin-polarised, light settings) to 23 s (256 k-points) on 16 vCPUs, summing to 50 s.", "r²SCAN relaxation (20 atoms, 96 k-points, 5 steps): 23 s on 16 vCPUs (Intel Xeon).", "r²SCAN single point with band energies, 3 runs (20 atoms, 135 k-points): from 13 s (bands at 25 k-points) to 44 s (bands at 116 k-points) on 16 vCPUs, summing to 75 s.", "r²SCAN single point with density of states (20 atoms, 45 k-points, 360-point k-mesh for the density of states): 24 s on 16 vCPUs (Intel Xeon).", "r²SCAN+SOC single point with density of states (20 atoms, 45 k-points, 360-point k-mesh for the density of states): 11 min on 16 vCPUs (Intel Xeon).", "r²SCAN+SOC single point with band energies (20 atoms, 45 k-points, bands at 12 k-points): 33 s on 16 vCPUs (Intel Xeon).", "Together these used 4.0 vCPU-hours."]}}